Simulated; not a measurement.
{"formula": "Ba2AgNi3F12", "space_group": "C2/m", "property": "relaxed structure and formation energy", "method": {"name": "r²SCAN+U (U = 2.4 eV on Ni)", "program": "dft", "known_error": "On oxides and halides with a U in our tests, it missed measured formation enthalpies by 0.03 eV per atom and volumes by 1% on average. Its competing phases and elements may have used any of our builds. Put on one zero, their energies agreed within 0.13 meV per atom in nine of ten, but about one magnetic run in fifty ended in another state."}, "notes": ["A learned potential took the relaxation's first steps, and DFT finished it. No distortion of lower symmetry was looked for, except any that an order of spins or orbitals brings, so the crystal may be unstable against one.", "The hull is built from a list of measured and predicted phases of these elements, in the same method. Most of those were relaxed by a learned potential and then loosely by DFT, which in a few left the potential's cell as it was.", "The energies of the metals with a U, and of O₂, F₂ and Cl₂, each have a shift that is fitted to measured formation enthalpies.", "In our tests on fluorides of Cr and Co, the method favoured the metal's higher valence by about 0.2 eV per metal atom, which bears on the energy above the hull.", "A label such as Ni1 counts that element's sites, in the structure's order.", "The formation energy is relative to fcc Ag, bcc Ba, Ni's fitted energy and F₂'s fitted energy.", "Our list of phases has no other structure of this formula, so none was compared.", "r²SCAN+U can choose the wrong magnetic order, or give one to a crystal that really has none."], "caution": "Some of these results are doubtful; see the notes after them.", "structure": {"cell": {"a": 11.837, "b": 7.143, "c": 7.249, "beta": 123.72}, "sites": [["Ag", "2a", 0, 0, 0], ["Ba", "4i", 0.3947, 0, 0.6452], ["Ni", "2c", 0, 0, 0.5], ["Ni", "4e", 0.25, 0.25, 0], ["F", "4i", 0.1577, 0, 0.4895], ["F", "4i", 0.325, 0, 0.0119], ["F", "8j", 0.0694, 0.2172, 0.7187], ["F", "8j", 0.16, 0.1962, 0.1663]], "relaxed_in": "r²SCAN+U (U = 2.4 eV on Ni)", "before_relaxation": {"source": "a calculated one from the Alexandria database", "space_group": "R-3m", "cell": {"a": 7.258, "c": 17.211}, "sites": [["Ag", "3a", 0, 0, 0], ["Ba", "6c", 0, 0, 0.3875], ["Ni", "9d", 0.5, 0, 0.5], ["F", "18h", 0.1395, 0.8605, 0.1493], ["F", "18h", 0.1498, 0.8502, 0.7157]]}}, "values": {"formation_energy_eV_per_atom": -2.719, "energy_above_hull_meV_per_atom": 79, "band_gap_eV": 0.73, "gap_is_direct": false, "least_direct_gap_eV": 0.85, "density_g_per_cm3": 5.12, "volume_Å3_per_atom": 14.16, "magnetic_order": "ferrimagnetic", "kind_of_order_is_decided_in_this_method": true, "net_moment_μB_per_formula_unit": 1.0, "dimensions_of_bonding": 3, "is_polar": false, "nearest_neighbours_Å": {"Ni–F": 1.91, "Ag–F": 2.11, "Ba–F": 2.37}, "neighbours": {"Ag": "4 F at 2.11 Å [AgF₄ square, angles 83 to 97°]", "Ba": "9 F (1 at 2.37, 5 at 2.72 to 2.83 and 3 at 3.19 to 3.32 Å) [2 more F at 3.53 Å]", "Ni1 and Ni2": "6 F at 1.91 to 2.04 Å [NiF₆ octahedron, angles 80 to 100°]", "F1": "1 Ni at 1.91 Å and 1 Ba at 2.37 Å", "F2": "2 Ni at 1.97 Å (129° apart) and 2 Ba at 2.83 and 3.19 Å", "F3": "2 Ni at 1.99 and 2.04 Å (129° apart) and 1 Ba at 2.72 Å", "F4": "1 Ni at 2.04 Å, 1 Ag at 2.11 Å (Ni–F–Ag 113°) and 2 Ba at 2.82 and 3.32 Å"}, "shortest_distances_of_other_pairs_Å": {"Ag–Ni": 3.46, "Ni–Ni": 3.57, "Ba–Ni": 3.93}, "lowest_mixture_of_other_formulas": [{"formula": "Ba2Ni3F10", "space_group": "C2/m", "share_of_atoms": 0.833, "formation_energy_eV_per_atom": -3.089, "structure_is_from": "the Materials Project"}, {"formula": "AgF2", "space_group": "Pbca", "share_of_atoms": 0.167, "formation_energy_eV_per_atom": -1.342, "structure_is_from": "the Materials Project"}], "energy_above_that_mixture_meV_per_atom": 79}, "notes_on_the_results": {"notes": ["The crystal's relaxation moved far from the starting structure.", "The crystal's relaxation began in space group R-3m with 18 atoms in the primitive cell, and didn't keep that symmetry.", "Through its 4 F, Ag shares edges with 2 Ba, and corners with 4 Ba and 4 Ni. Through its 9 F, Ba shares edges with 1 Ag, 3 Ba and 4 Ni, and corners with 2 Ag and 5 Ni. Through its 6 F, Ni1 shares corners with 6 Ba and 4 Ni (Ni–F–Ni 129°). Through its 6 F, Ni2 shares edges with 4 Ba, and corners with 2 Ag, 2 Ba and 4 Ni (Ni–F–Ni 129°).", "Occupations of the d shells' natural orbitals, out of 1 for each spin, with U = 2.4 eV on Ni: Ni1, majority 1.00 × 4, 0.99 and minority 1.00 × 3, 0.12, 0.09; Ni2, majority 1.00 × 4, 0.99 and minority 1.00 × 3, 0.11, 0.10.", "The band gap runs from the top of the valence bands at Γ in the minority spin to the bottom of the conduction bands at the zone-boundary point k = (1, 0, 0) in the other. The least direct gap within one spin lies at the zone-boundary point k = (1, 0, −0.5). Here k is in the reciprocal axes of the conventional cell.", "The crystal has moments on Ag, which has no U, and in our tests on such compounds the gap in r²SCAN+U was typically a third of HSE06's."]}, "run_times": {"relaxation_and_ground_state": ["The learned potential PET-OMat, first guess at the structure, which DFT may not use (18 atoms): 9 s on 4 vCPUs (AMD EPYC).", "r²SCAN+U single point, 9 runs (18 atoms): from 16 s (5×5×5 k-mesh, light settings) to 28 s (48 k-points, spin-polarised) on 4 vCPUs (AMD EPYC), summing to 3.2 min.", "r²SCAN+U single point, 38 runs (spin-polarised): from 9 s (18 atoms, 72 k-points, light settings) to 64 s (18 atoms, 484 k-points) on 16 vCPUs (AMD EPYC), summing to 17 min.", "r²SCAN+U search for the lowest filling of the orbitals, 2 runs (18 atoms, spin-polarised, light settings): 26 s (2×2×2 k-mesh) and 50 s (12 k-points) on 4 vCPUs (AMD EPYC).", "r²SCAN+U relaxation, 5 runs (18 atoms, spin-polarised): from 29 s (196 k-points, 6 steps) to 1.7 min (180 k-points, 16 steps) on 16 vCPUs (AMD EPYC), summing to 5.6 min.", "r²SCAN+U single point with band energies, 2 runs (18 atoms, 144 k-points, spin-polarised): 21 s (bands at 15 k-points) and 52 s (bands at 139 k-points) on 16 vCPUs (AMD EPYC).", "Together these used 6.7 vCPU-hours."]}}